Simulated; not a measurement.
{"conductor": "Re (hcp)", "space_group": "P6_3/mmc (194)", "shape": "a free-standing wire along [2-1-10]", "atoms_in_the_bare_cut's_repeat": "Re23", "nominal_diameter_nm_at_r²SCAN's_lattice": 1.25, "series": ["The wires of Re (hcp) along [2-1-10]", "Conductors' bare wires of about 1.25 nm in diameter"], "about": "The ballistic conductance counts the channels that are open along the current, with the atoms at rest. It's the most that this perfect periodic structure could pass, with ideal contacts, and isn't a resistivity: a real line conducts far less once it's longer than a mean free path, and roughness can scatter its surface's states most.", "method": "Plane-wave PAW DFT in VASP, in r²SCAN, PBEsol, RPBE and PBEsol+SOC, at 450 eV, with the datasets Re, about 11 Å of vacuum and no dipole correction. The structure is r²SCAN's, and in PBEsol and RPBE it's scaled evenly to that method's own bulk volume, without being relaxed again. PBEsol+SOC adds spin–orbit coupling to PBEsol's converged potential, without further self-consistency. The self-consistent run, which gives the work function, has a Gaussian smearing of 0.06 eV, and k-points that span 60 Å or more. In its fixed potential we took the bands and their slopes at 69 k-points in r²SCAN, on a mesh that is 3 times as fine near the Fermi level. Our own script then continued each level linearly across its cell of that mesh, found the chemical potential at 300 K, and averaged the number of open channels over the electrons' energies. The bulk's values are calculated likewise, along the same direction. The nominal diameter and cross-section are those of a cylinder that holds the conductor's atoms at the bulk's mean volume for an atom. The excess energy is at 0 K, over as much of the bulk crystal as its atoms make. 1 fΩ m² is 10⁻¹⁵ Ω m², and one quantum is 77.5 µS.", "structure_found_by": "Of the round cuts of about this diameter through the crystal, we took the one that breaks the fewest bonds for its girth, by a count of bonds and not by DFT. It keeps r²SCAN's bulk lattice along its axis, in the shortest repeat. PBEsol relaxed all its atoms, both as cut and from a shaken start with no symmetry. The shaken one ended no lower, to within 8 meV, so r²SCAN then relaxed the other. Longer repeats and other packings weren't searched, so it needn't be the lowest form, and a real wire might reconstruct or break up. r²SCAN's relaxation has 0.1 eV of smearing, and k-points that span 80 Å or more. With those it also tried a start with parallel moments and one with mixed signs. No moment of 0.1 μB stayed that lowers the cell by 3 meV, so the final runs start with no spin. r²SCAN was also searched again with its final run's settings, from parallel and mixed moments, and the lowest settled state is taken if it's over 3 meV lower, in that method alone and with no further relaxation.", "tests": "Our sums gave free electrons' exact conductance within 1% in one, two and three dimensions, but they can miscount at a node or a small gap, usually upwards, unless the mesh there is very fine. Several metals' bulk conductances are within about 1% of those that a second code, our DFT code, gave by another method, and CoSi's and CuAl2's within 3%. A finer mesh moved most tested bulks' by at most about 1%. In six wires, of Cu, Ru, Mo, NiAl, CoSi and NbAs, a cutoff of 600 eV, 5 Å more vacuum or denser k-points in the self-consistent run moved r²SCAN's conductance by at most 1.3%, its excess energy by 0.2% and its work function by 0.09 eV (2%). Two other settings matter more. ", "lab_check": "The conductance hasn't been checked against measurements. The work functions missed our check, on 24 clean faces of ten elements, in films of 1.5 nm or more, against Derry, Kern and Worth's recommended values (as arXiv:1902.07811 quotes them). On average r²SCAN's were 0.28 eV (5.9%) off, PBEsol's 0.20 eV (4.2%) and RPBE's 0.41 eV (8.7%), mostly too low, where our mark was 5%. Their changes between faces were 38 to 43% off, against a mark of 35%, though about 89% had the right sign.", "results": {"r²SCAN": {"ballistic_conductance_along": {"[2-1-10]": {"in_quanta_of_2e2_over_h": 18.5, "per_area_of_the_cross_section_per_fOhm_m2": 1.17, "the_bulk's_per_fOhm_m2": 1.11, "over_the_bulk's": 1.05, "quanta_with_the_chemical_potential_shifted_by_eV": {"-0.2": 16.8, "-0.1": 16.0, "+0.1": 18.2, "+0.2": 16.9}, "conductivity_over_the_bulk's_if_all_states_had_one_lifetime": 0.827}}, "density_of_states_at_the_chemical_potential_per_eV_and_atom_of_the_conductor": 0.925, "the_bulk's_density_of_states": 0.708, "work_function_eV": 4.74, "excess_energy_eV_per_atom": 0.998, "excess_energy_per_nominal_surface_J_m2": 3.4}, "PBEsol": {"lengths_scaled_by": 0.9967, "ballistic_conductance_along": {"[2-1-10]": {"in_quanta_of_2e2_over_h": 18.9, "per_area_of_the_cross_section_per_fOhm_m2": 1.2, "the_bulk's_per_fOhm_m2": 1.16, "over_the_bulk's": 1.04, "quanta_with_the_chemical_potential_shifted_by_eV": {"-0.2": 17.2, "-0.1": 16.4, "+0.1": 18.7, "+0.2": 17.2}, "conductivity_over_the_bulk's_if_all_states_had_one_lifetime": 0.827}}, "density_of_states_at_the_chemical_potential_per_eV_and_atom_of_the_conductor": 0.926, "the_bulk's_density_of_states": 0.742, "work_function_eV": 4.81, "excess_energy_eV_per_atom": 1.047, "excess_energy_per_nominal_surface_J_m2": 3.59}, "RPBE": {"lengths_scaled_by": 1.0086, "ballistic_conductance_along": {"[2-1-10]": {"in_quanta_of_2e2_over_h": 18.7, "per_area_of_the_cross_section_per_fOhm_m2": 1.16, "the_bulk's_per_fOhm_m2": 1.1, "over_the_bulk's": 1.06, "quanta_with_the_chemical_potential_shifted_by_eV": {"-0.2": 17.1, "-0.1": 16.0, "+0.1": 18.2, "+0.2": 17.3}, "conductivity_over_the_bulk's_if_all_states_had_one_lifetime": 0.82}}, "density_of_states_at_the_chemical_potential_per_eV_and_atom_of_the_conductor": 1.02, "the_bulk's_density_of_states": 0.775, "work_function_eV": 4.56, "excess_energy_eV_per_atom": 0.89, "excess_energy_per_nominal_surface_J_m2": 2.98}, "PBEsol+SOC": {"lengths_scaled_by": 0.9967, "ballistic_conductance_along": {"[2-1-10]": {"in_quanta_of_2e2_over_h": 16.7, "per_area_of_the_cross_section_per_fOhm_m2": 1.07, "the_bulk's_per_fOhm_m2": 0.973, "over_the_bulk's": 1.1, "quanta_with_the_chemical_potential_shifted_by_eV": {"-0.2": 15.8, "-0.1": 15.5, "+0.1": 16.9, "+0.2": 16.6}, "conductivity_over_the_bulk's_if_all_states_had_one_lifetime": 0.855}}, "density_of_states_at_the_chemical_potential_per_eV_and_atom_of_the_conductor": 0.921, "the_bulk's_density_of_states": 0.667}}, "agreement_on_the_conductance_per_area": {"[2-1-10]": {"range_across_methods_as_percent_of_their_mean": 12, "it_is": "above the bulk's in every method"}}, "inside_the_wire": {"about": "In r²SCAN. The shares of the conductance along [2-1-10] weigh each state by its projections on the atoms' spheres, which favour d orbitals.", "a_bond_joins_atoms_of_the_ideal_cut_within_A": 3.29, "percent_of_the_bulk's_bonds_lost": 20, "mean_change_in_a_bond's_length_percent": -1.7, "widest_distance_across_between_nuclei_A": 11.1, "percent_of_atoms_that_lost_a_bond": 61, "percent_of_the_conductance_on_those": 70}, "structure_in_r²SCAN": {"repeat_A": [[2.7583, 0.0, 0.0]], "currents'_directions": {"[2-1-10]": [1.0, 0.0, 0.0]}, "atoms_A": [["Re", 0.0, 6.454, 9.959], ["Re", 1.379, 4.088, 9.959], ["Re", 1.379, 5.727, 7.71], ["Re", 1.379, 5.727, 12.209], ["Re", 0.0, 3.334, 7.69], ["Re", 0.0, 8.055, 7.757], ["Re", 0.0, 3.334, 12.229], ["Re", 1.379, 8.904, 9.959], ["Re", 0.0, 8.055, 12.162], ["Re", 0.0, 1.71, 9.959], ["Re", 0.0, 6.513, 5.623], ["Re", 1.379, 4.152, 5.598], ["Re", 0.0, 6.513, 14.296], ["Re", 1.379, 1.077, 7.764], ["Re", 1.379, 4.152, 14.321], ["Re", 1.379, 1.077, 12.154], ["Re", 1.379, 8.912, 5.718], ["Re", 1.379, 10.379, 7.812], ["Re", 0.0, 1.819, 5.708], ["Re", 1.379, 10.379, 12.107], ["Re", 0.0, 11.157, 9.959], ["Re", 1.379, 8.912, 14.201], ["Re", 0.0, 1.819, 14.21]]}, "run_times": ["r²SCAN relaxation of a bulk crystal, in VASP, 2 runs (2 atoms): 23 to 32 s each on 16 vCPUs (AMD EPYC).", "r²SCAN bands of a bulk crystal, in VASP (2 atoms): 216 s on 16 vCPUs (AMD EPYC).", "PBEsol relaxation of a bulk crystal, in VASP, 2 runs (2 atoms): 10 to 29 s each on 16 vCPUs (AMD EPYC).", "PBEsol bands of a bulk crystal, in VASP (2 atoms): 91 s on 16 vCPUs (Intel Xeon).", "RPBE relaxation of a bulk crystal, in VASP, 2 runs (2 atoms): 10 to 31 s each on 16 vCPUs (AMD EPYC, Intel Xeon).", "RPBE bands of a bulk crystal, in VASP (2 atoms): 67 s on 16 vCPUs (AMD EPYC).", "PBEsol bands with spin–orbit coupling of a bulk crystal, in VASP (2 atoms): 320 s on 16 vCPUs (Intel Xeon).", "PBEsol relaxation of a wire, in VASP, 2 runs (23 atoms): 486 to 510 s each on 32 vCPUs (AMD EPYC, Intel Xeon).", "r²SCAN relaxation of a wire, in VASP (23 atoms): 767 s on 32 vCPUs (Intel Xeon).", "r²SCAN single point of a wire, in VASP, 4 runs (23 atoms): 918 to 2,247 s each on 32 vCPUs (AMD EPYC, Intel Xeon).", "r²SCAN bands of a wire, in VASP (23 atoms): 2,361 s on 32 vCPUs (Intel Xeon).", "r²SCAN single point of a bulk crystal, in VASP (2 atoms): 64 s on 16 vCPUs (AMD EPYC).", "PBEsol bands of a wire, in VASP (23 atoms): 1,877 s on 32 vCPUs (AMD EPYC).", "PBEsol single point of a bulk crystal, in VASP (2 atoms): 40 s on 16 vCPUs (Intel Xeon).", "RPBE bands of a wire, in VASP (23 atoms): 1,387 s on 32 vCPUs (Intel Xeon).", "RPBE single point of a bulk crystal, in VASP (2 atoms): 59 s on 16 vCPUs (AMD EPYC).", "PBEsol bands with spin–orbit coupling of a wire, in VASP (23 atoms): 6,328 s on 32 vCPUs (Intel Xeon)."]}